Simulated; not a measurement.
{"formula": "TiCoAs", "space_group": "Pnma", "property": "pair of antisites", "of": {"defect": "Co and Ti on each other's sites", "charge": 0}, "method": {"name": "r²SCAN supercell, relaxed in a fixed cell", "program": "dft", "known_error": "It wasn't checked against measurement; in our tests larger cells changed it by up to 0.52 eV, and may change it by more where the two atoms aren't neighbours or leave their sites."}, "notes": ["Two nearby atoms of unlike elements, from among As, Co and Ti, were exchanged in a supercell of 48 atoms that repeats every 9.3 Å, and all atoms were relaxed in the fixed cell.", "The remaining notes are on the crystal's structure and ground state.", "r²SCAN puts the magnetic metals Cr, Fe and Co too low in energy beside many of their compounds, so one that has been made can seem unstable, most of all where that element is among its competing phases."], "structure": {"cell": {"a": 6.2, "b": 3.679, "c": 6.989}, "sites": [["Ti", "4c", 0.0242, 0.25, 0.1846], ["Co", "4c", 0.1362, 0.25, 0.5623], ["As", "4c", 0.2614, 0.25, 0.8803]], "relaxed_in": "r²SCAN", "starting_structure": "a calculated one from the Materials Cloud three-dimensional crystals database, as copied in the data set Massive Atomic Diversity"}, "values": {"energy_to_exchange_two_nearby_atoms_eV": 2.87}, "ground_state": {"method": "r²SCAN", "program": "dft", "energy_above_hull_meV_per_atom": 95, "magnetic_order": "none"}, "notes_on_the_results": {"notes": ["The cheapest pair is Co–Ti (2.73 Å), whose exchange takes 2.87 eV.", "The mean distance to the atoms that were nearest to each site goes from 2.34 to 2.46 Å with Ti on Co's site (4 As) and from 2.66 to 2.67 Å with Co on Ti's site (1 Ti, 2 Co and 5 As, which end at 2.41 to 2.83 Å).", "The exchanged atoms' moments: Co +1.7 μB, against +0.0 on its own site. Each is counted in a sphere whose size follows the atom's shortest bond, so part of a change can come from that. It has a moment of 4.13 μB.", "A learned potential (PET-OMat) gave DFT its first guesses, and found no other low minimum by pushing the atoms around this pair, leaving aside any in which it goes back. Also relaxed: Co–Ti (2.96 Å), 0.35 eV higher; Co–Ti (2.92 Å), 0.39 eV higher. That comparison is only on the relaxation's coarser k-points. Further pairs were relaxed only with that potential, which puts As–Co (2.35 Å), As–Co (2.33 Å), As–Ti (2.59 Å) and As–Ti (2.65 Å) higher, though it can misrank them.", "The remaining notes are on the crystal's structure and ground state.", "The crystal lies 95 meV per atom above another structure of this formula, one built by analogy with a form of TiCoSb, in space group F-43m."]}, "run_times": {"this_property": ["The learned potential PET-OMat, relaxations of a supercell with an antisite pair (48 atoms, 7 defect positions): 41 s on 16 vCPUs (AMD EPYC).", "r²SCAN relaxation in a fixed cell, 7 runs (48 atoms, 3×3×3 k-mesh): from 80 s (5 steps) to 13 min (spin-polarised, 10 steps) on 16 vCPUs (Intel Xeon), summing to 28 min.", "r²SCAN single point, 8 runs: from 38 s (12 atoms, 864 k-points) to 12 min (48 atoms, 3×3×3 k-mesh, spin-polarised) on 16 vCPUs, summing to 46 min.", "r²SCAN single point (12 atoms, 108 k-points): 19 s on 4 vCPUs (Intel Xeon).", "Together these used 20 vCPU-hours.", "Its runs, timed or not, include those on the perfect crystal."]}}